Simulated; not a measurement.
{"material": "Hf0.5Zr0.5O2 with Ge on 6.25% of the cation sites, as a (001) film at +2% biaxial strain", "wanted": "its permittivity, stiffness and piezoelectric constants", "series": ["Hf0.5Zr0.5O2 with 2 X on cation sites, in a cell of 32 formula units, as a (001) film at +2% strain: the element X changes", "Hf0.5Zr0.5O2 with 2 Ge on cation sites, in a cell of 32 formula units, as a (001) film: the strain changes", "Fluorite oxides with 2 Ge on cation sites, in a cell of 32 formula units, as a (001) film at +2% strain: the host changes", "Hf0.5Zr0.5O2 with n Ge on cation sites, in a cell of 32 formula units, as a (001) film at +2% strain: the number n changes"], "method": "Plane-wave PAW DFT in our DFT code, at 0 K, in a neutral periodic cell of 32 formula units, Hf15Zr15Ge2O64, with a smooth cutoff centred at 570 eV (510 in HSE06). Structures were searched with the learned potential PET-MAD, and relaxed on the forces of r²SCAN+rVV10. The cations are in one fixed quasi-random arrangement. The search for the tetragonal phase leans against forms in which Hf and Zr lose their eighth bond, so such a form can lie lower. The film is a bulk cell with no surfaces, whose plane is held at this strain from the same composition's stress-free polar phase (positive is tensile). It can stretch and shear out of that plane. The other phases are clamped to that plane, each in the lowest of the orientations that fit it best. One that wasn't found may last in an orientation that fits less well. Values in r²SCAN, PBEsol and LDA are each relaxed again in that functional, on its own lattice. Gaps are between the last filled and the first empty level on four k-points that include Γ, after a search for lower electronic states, and HSE06's are on the r²SCAN+rVV10 structures. Optical permittivities and Born charges are by perturbation theory, on k-points that our DFT code refines. The ions' harmonic response, the stiffness and the Berry phases are by finite differences on the k-point (¼, ¼, ¼).", "definitions": "Permittivities are relative and at fixed strain, stiffnesses are at fixed field, and piezoelectric constants are the proper ones. All are those of one domain, with no part from moving walls, hopping defects or a change of phase. Axes 1, 2 and 3 are x, y and z, which lie along or near each cell's a, b and c. In the polar phase a is the long axis, and c points along the polarisation as counted from the fluorite structure. The tetragonal phase has a cell like the fluorite's, and its fourfold axis is that of its largest shift, which is usually a. d33f is along the normal of the film, with the plane across it clamped. A mean is a third of the trace. Stiffnesses are the slopes of the stress in the strained state, and C13 is that of σ3. The effective polar frequency is that at which one vibration with all the Born charges' strength would give the ions' part of the permittivity. The shifts are means along axis 3, for a field or a strain along it, and linearity is tested only there. Coordinations are Hoppe's effective ones.", "known_errors": ["Mean errors of r²SCAN+rVV10 against measurements at room temperature, with marks that were set beforehand: monoclinic and polar fluorites' static permittivity, 17% on 4 values (mark 25%); bulk yttria-stabilised zirconia's static permittivity, 21% on 4 values (mark 20%) and 44% on 1 change with doping, which misses; doped tetragonal and cubic films' static permittivity, 41% on 6 values (mark 25%), which misses; yttria-stabilised zirconia's optical permittivity, 9% on 1 value (mark 10%).", "For HfO2 and its alloys alone, the sizes were off by these amounts: static permittivity −31 to +145% (8 values).", "For ZrO2 and its alloys alone, the sizes were off by these amounts: static permittivity −11 to +27% (6 values); optical permittivity +9% (1 value).", "Laboratories differ by up to about half on these permittivities. Stiffnesses, piezoelectric constants, strained films and uncompensated vacancies weren't checked against measurements.", "Against denser k-meshes, in one or two doped cells, the semilocal permittivities, stiffnesses and e33 moved by 0.2% at most, and the shears' e by under 2%, but the one k-point splits tetragonal HfO2's two equal principal values by up to 6%.", "In 16 polar cells VASP, along our DFT code's patterns of shifts, differed on average by 2.9% in the ions' part of ε33, 3.7% in e33 and 0.6% in C33.", "In 3 doped hafnias, the standard deviation between two or three quasi-random arrangements was 0 to 2% in the monoclinic phase's mean static permittivity, 1 to 5% in the polar one's, 18 to 39% in the tetragonal one's and 7 to 43% in e33.", "In 5 doped zirconias, the standard deviation between two or three quasi-random arrangements was 0 to 1% in the monoclinic phase's mean static permittivity, 1 to 10% in the polar one's, 2 to 7% in the tetragonal one's and 3 to 32% in e33."], "doubts": ["Some of these results are doubtful; see the notes after them."], "phases": {"polar orthorhombic (Pca2₁)": {"mean_static_permittivity": {"r²SCAN+rVV10": 27.5, "PBEsol": 28.8, "LDA": 26.4}, "static_permittivity_normal_to_the_film": {"r²SCAN+rVV10": 29.4, "PBEsol": 30.2, "LDA": 27.4}, "static_permittivity_11_22_33": {"r²SCAN+rVV10": [20.2, 32.8, 29.4], "PBEsol": [21.6, 34.7, 30.2], "LDA": [20.7, 31.1, 27.4]}, "mean_optical_permittivity": {"r²SCAN+rVV10": 4.82, "PBEsol": 5.26, "LDA": 5.27}, "e33_C_per_m2": {"r²SCAN+rVV10": -2.45, "PBEsol": -2.32, "LDA": -2.24}, "e31_C_per_m2": {"r²SCAN+rVV10": -3.54, "PBEsol": -3.42, "LDA": -2.74}, "e32_C_per_m2": {"r²SCAN+rVV10": -1.9, "PBEsol": -1.92, "LDA": -1.84}, "e15_C_per_m2": {"r²SCAN+rVV10": -0.7, "PBEsol": -0.7, "LDA": -0.56}, "e24_C_per_m2": {"r²SCAN+rVV10": 0.61, "PBEsol": 0.62, "LDA": 0.72}, "d33f_pm_per_V": {"r²SCAN+rVV10": -7.3, "PBEsol": -7.34, "LDA": -6.41}, "C11_C22_C33_GPa": {"r²SCAN+rVV10": [188, 356, 344], "PBEsol": [189, 341, 333], "LDA": [256, 363, 353]}, "C23_C13_C12_GPa": {"r²SCAN+rVV10": [118, 50, 61], "PBEsol": [116, 57, 62], "LDA": [127, 87, 85]}, "C44_C55_C66_GPa": {"r²SCAN+rVV10": [79, 31, 78], "PBEsol": [75, 29, 75], "LDA": [81, 51, 90]}, "gap_eV": {"r²SCAN+rVV10": 4.48, "PBEsol": 3.83, "LDA": 3.84, "HSE06": 5.63}, "lattice_constants_A": {"r²SCAN+rVV10": [5.383, 5.118, 4.997], "PBEsol": [5.372, 5.115, 4.988], "LDA": [5.318, 5.076, 4.941]}, "no_value": {"r²SCAN": "It relaxed to a structure nearer to the monoclinic phase. It ended 0.16 Å rms from the pure monoclinic phase, with 0 atoms over 0.7 Å from its sites, and 23% of the way to the Pbcn phase."}, "what_explains_them_in_r²SCAN+rVV10": {"angles_deg": [90.4, 89.8, 90.0], "volume_per_cation_site_A3": 34.42, "density_g_per_cm3": 7.863, "by_element": {"Ge": {"coordination": 5.3, "bond_A": 1.908, "bader_charge_e": 2.51, "mean_born_charge_e": 4.42, "shift_against_O_pm_per_MV_per_cm": 0.69, "shift_against_O_pm_per_percent_of_strain": -0.37}, "Hf": {"coordination": 6.2, "bond_A": 2.12, "bader_charge_e": 2.73, "mean_born_charge_e": 5.25, "shift_against_O_pm_per_MV_per_cm": 1.11, "shift_against_O_pm_per_percent_of_strain": -1.66}, "Zr": {"coordination": 6.4, "bond_A": 2.144, "bader_charge_e": 2.69, "mean_born_charge_e": 5.31, "shift_against_O_pm_per_MV_per_cm": 1.09, "shift_against_O_pm_per_percent_of_strain": -1.67}, "O": {"coordination": 3.1, "bond_A": 2.113, "bader_charge_e": -1.35, "mean_born_charge_e": -2.61}}, "mean_stress_in_the_plane_GPa": 7.1, "anions'_mean_polar_shift_A": 0.207, "effective_polar_frequency_per_cm": 271, "ions'_part_of_the_permittivity_33": {"linear": 24.6, "between fields of ±1 MV/cm": 24.7}, "with_the_ions_clamped": {"e33_C_per_m2": 0.5, "C33_GPa": 424}, "ions'_part_of_e33_C_per_m2": {"linear": -2.95, "between strains of ±0.5%": -2.96}}}, "tetragonal (P4₂/nmc)": {"orientation": "It has its fourfold axis in the film's plane.", "mean_static_permittivity": {"r²SCAN+rVV10": 22.8, "r²SCAN": 21.0, "PBEsol": 21.9, "LDA": 22.5}, "static_permittivity_normal_to_the_film": {"r²SCAN+rVV10": 26.1, "r²SCAN": 23.9, "PBEsol": 24.9, "LDA": 25.4}, "static_permittivity's_principal_values": {"r²SCAN+rVV10": [17.6, 24.7, 26.1], "r²SCAN": [16.6, 22.4, 24.1], "PBEsol": [17.9, 22.9, 25.1], "LDA": [18.4, 23.6, 25.5]}, "mean_optical_permittivity": {"r²SCAN+rVV10": 4.74, "r²SCAN": 4.68, "PBEsol": 5.12, "LDA": 5.15}, "gap_eV": {"r²SCAN+rVV10": 4.68, "r²SCAN": 4.65, "PBEsol": 4.09, "LDA": 4.12, "HSE06": 5.85}, "lattice_constants_A": {"r²SCAN+rVV10": [5.383, 5.118, 5.024], "r²SCAN": [5.408, 5.129, 5.055], "PBEsol": [5.372, 5.115, 5.036], "LDA": [5.318, 5.076, 4.979]}, "share_of_Hf_and_Zr_with_eight_bonds_of_those_that_vacancies_allow": {"r²SCAN+rVV10": 0.07, "r²SCAN": 0.0, "PBEsol": 0.0, "LDA": 0.07}, "what_explains_them_in_r²SCAN+rVV10": {"angles_deg": [90.0, 84.6, 90.0], "volume_per_cation_site_A3": 34.45, "density_g_per_cm3": 7.855, "by_element": {"Ge": {"coordination": 4.0, "bond_A": 1.79, "bader_charge_e": 2.5, "mean_born_charge_e": 3.97, "shift_against_O_pm_per_MV_per_cm": 0.56}, "Hf": {"coordination": 6.1, "bond_A": 2.117, "bader_charge_e": 2.73, "mean_born_charge_e": 5.16, "shift_against_O_pm_per_MV_per_cm": 0.93}, "Zr": {"coordination": 6.3, "bond_A": 2.137, "bader_charge_e": 2.69, "mean_born_charge_e": 5.24, "shift_against_O_pm_per_MV_per_cm": 0.9}, "O": {"coordination": 3.0, "bond_A": 2.096, "bader_charge_e": -1.35, "mean_born_charge_e": -2.56}}, "mean_stress_in_the_plane_GPa": 4.7, "anions'_mean_tetragonal_shift_along_a_b_c_A": [0.38, 0.0, 0.03], "effective_polar_frequency_per_cm": 297, "ions'_part_of_the_permittivity_33": {"linear": 21.2, "between fields of ±1 MV/cm": 21.3}}}, "monoclinic (P2₁/c)": {"orientation": "It has its long axis (when stress-free) in the film's plane and its twofold axis in the film's plane.", "mean_static_permittivity": {"r²SCAN+rVV10": 18.9, "r²SCAN": 19.4, "PBEsol": 19.6, "LDA": 18.6}, "static_permittivity_normal_to_the_film": {"r²SCAN+rVV10": 21.3, "r²SCAN": 21.6, "PBEsol": 22.2, "LDA": 21.0}, "static_permittivity's_principal_values": {"r²SCAN+rVV10": [16.1, 19.3, 21.3], "r²SCAN": [16.7, 19.8, 21.7], "PBEsol": [16.8, 19.9, 22.2], "LDA": [15.8, 18.8, 21.0]}, "mean_optical_permittivity": {"r²SCAN+rVV10": 4.69, "r²SCAN": 4.66, "PBEsol": 5.09, "LDA": 5.1}, "gap_eV": {"r²SCAN+rVV10": 4.19, "r²SCAN": 4.22, "PBEsol": 3.54, "LDA": 3.53, "HSE06": 5.31}, "lattice_constants_A": {"r²SCAN+rVV10": [5.383, 5.118, 5.098], "r²SCAN": [5.408, 5.129, 5.11], "PBEsol": [5.372, 5.115, 5.097], "LDA": [5.318, 5.076, 5.057]}, "what_explains_them_in_r²SCAN+rVV10": {"angles_deg": [89.9, 98.8, 90.0], "volume_per_cation_site_A3": 34.7, "density_g_per_cm3": 7.799, "by_element": {"Ge": {"coordination": 5.5, "bond_A": 1.919, "bader_charge_e": 2.52, "mean_born_charge_e": 4.42, "shift_against_O_pm_per_MV_per_cm": 0.62}, "Hf": {"coordination": 6.5, "bond_A": 2.122, "bader_charge_e": 2.72, "mean_born_charge_e": 5.15, "shift_against_O_pm_per_MV_per_cm": 0.64}, "Zr": {"coordination": 6.5, "bond_A": 2.13, "bader_charge_e": 2.69, "mean_born_charge_e": 5.25, "shift_against_O_pm_per_MV_per_cm": 0.67}, "O": {"coordination": 3.3, "bond_A": 2.111, "bader_charge_e": -1.35, "mean_born_charge_e": -2.58}}, "mean_stress_in_the_plane_GPa": 1.4, "effective_polar_frequency_per_cm": 339, "ions'_part_of_the_permittivity_33": {"linear": 16.5, "between fields of ±1 MV/cm": 16.5}}}}, "changes": {"from": "Hf0.5Zr0.5O2 with Ge on 6.25% of the cation sites, as a (001) film at 0% biaxial strain", "the polar phase's static permittivity normal to the film": {"r²SCAN+rVV10": 2.7, "PBEsol": 2.8, "LDA": 2.1, "methods_agree_on_the_sign": "yes"}, "the polar phase's e33, in C/m²": {"r²SCAN+rVV10": -0.68, "PBEsol": -0.66, "LDA": -0.48, "methods_agree_on_the_sign": "yes"}, "the polar phase's d33 with its plane clamped, in pm/V": {"r²SCAN+rVV10": -2.75, "PBEsol": -2.91, "LDA": -1.91, "methods_agree_on_the_sign": "yes"}, "the tetragonal phase's static permittivity normal to the film, with its fourfold axis in the film's plane": {"r²SCAN+rVV10": -20.2, "r²SCAN": -44.5, "PBEsol": -19.3, "LDA": -15.7, "methods_agree_on_the_sign": "yes", "note": "In at least one method the other case's tetragonal cell is far from its pure phase."}}, "r²SCAN+rVV10_structure_of_the_polar_phase": {"cell_A": [[10.767, 0.0, 0.0], [0.0, 10.236, 0.0], [0.038, -0.072, 9.993]], "fractional_positions": {"Ge": "0.9726 0.0101 0.9941; 0.7786 0.5022 0.7356", "Hf": "0.9823 0.9911 0.5002; 0.0211 0.7624 0.2481; 0.9910 0.4968 0.4988; 0.0172 0.2514 0.7417; 0.7360 0.7585 0.4980; 0.7401 0.2623 0.5097; 0.5096 0.7477 0.7456; 0.5213 0.7542 0.2494; 0.4754 0.4881 0.0045; 0.4816 0.4980 0.4999; 0.5127 0.2557 0.7501; 0.2748 0.9910 0.2515; 0.2354 0.7528 0.0029; 0.2321 0.7598 0.5048; 0.2319 0.2496 0.0011", "Zr": "0.0107 0.7661 0.7604; 0.9776 0.4943 0.9962; 0.0145 0.2534 0.2489; 0.7615 0.9912 0.7522; 0.7701 0.9967 0.2427; 0.7307 0.7397 0.9863; 0.7689 0.4924 0.2574; 0.7286 0.2637 0.9993; 0.4914 0.9928 0.9990; 0.4884 0.9906 0.5035; 0.5202 0.2581 0.2590; 0.2645 0.9934 0.7575; 0.2585 0.4949 0.7508; 0.2615 0.4894 0.2530; 0.2394 0.2518 0.4979", "O": "0.8529 0.8604 0.8771; 0.8873 0.8579 0.6233; 0.8608 0.8578 0.3695; 0.9255 0.8916 0.1247; 0.9198 0.6004 0.8228; 0.8168 0.5913 0.5776; 0.9335 0.5971 0.3305; 0.8210 0.6001 0.0860; 0.8286 0.3865 0.8715; 0.8976 0.3665 0.6290; 0.8647 0.3583 0.3784; 0.8892 0.3573 0.1209; 0.9316 0.0967 0.8353; 0.8259 0.1010 0.5870; 0.9329 0.0951 0.3321; 0.8230 0.0972 0.0684; 0.6031 0.8741 0.8718; 0.6402 0.8909 0.6238; 0.6123 0.8900 0.3739; 0.6583 0.8767 0.1222; 0.6782 0.6308 0.8144; 0.5684 0.6598 0.5696; 0.6819 0.6543 0.3279; 0.5668 0.6498 0.0732; 0.5814 0.3639 0.8985; 0.6572 0.3945 0.6519; 0.6141 0.3905 0.3931; 0.6395 0.3917 0.1375; 0.6749 0.1464 0.8321; 0.5750 0.1600 0.5765; 0.6887 0.1583 0.3320; 0.5758 0.1468 0.0906; 0.3534 0.8588 0.8805; 0.3890 0.8582 0.6302; 0.3625 0.8568 0.3800; 0.4086 0.8654 0.1300; 0.4246 0.5937 0.8301; 0.3203 0.5982 0.5787; 0.4328 0.5918 0.3240; 0.3148 0.5922 0.0802; 0.3416 0.3641 0.8797; 0.3960 0.3641 0.6295; 0.3623 0.3618 0.3799; 0.3890 0.3530 0.1296; 0.4300 0.0950 0.8285; 0.3227 0.0930 0.5801; 0.4337 0.0956 0.3325; 0.3205 0.0903 0.0746; 0.0948 0.9023 0.9013; 0.1376 0.8900 0.6391; 0.1108 0.8900 0.3870; 0.1688 0.8632 0.1502; 0.1722 0.6594 0.8296; 0.0701 0.6556 0.5836; 0.1794 0.6514 0.3353; 0.0663 0.6517 0.0766; 0.0933 0.3867 0.8718; 0.1445 0.3858 0.6231; 0.1109 0.3880 0.3748; 0.1392 0.3810 0.1241; 0.1807 0.1594 0.8217; 0.0730 0.1512 0.5733; 0.1841 0.1547 0.3215; 0.0672 0.1385 0.0719"}}, "notes_on_the_results": {"doubts": ["The polar phase's softest strain has a modulus of 28 GPa in r²SCAN+rVV10, 25 GPa in PBEsol and 47 GPa in LDA, so the constants d that involve it are uncertain.", "In every method the tetragonal cell has distorted with the cell's own period, and only 0 to 7% of the Hf and Zr that could have eight bonds keep them. That can halve its permittivity."]}, "run_times": ["one phase's search with PET-MAD, and its r²SCAN+rVV10 relaxations in our DFT code, 3 runs (96 atoms): 207 to 269 s each on 4 vCPUs (AMD EPYC).", "one phase's search with PET-MAD, and its r²SCAN+rVV10 relaxations in our DFT code, 3 runs (96 atoms): 261 to 328 s each on 8 vCPUs (AMD EPYC).", "one phase's r²SCAN+rVV10 relaxations in our DFT code as a clamped film, with starts and steps from PET-MAD, 3 runs (96 atoms): 209 to 294 s each on 8 vCPUs (AMD EPYC).", "r²SCAN+rVV10 relaxations and responses to fields and strains, for 3 phases, in our DFT code (96 atoms): 8,827 s on 16 vCPUs (Intel Xeon).", "the phases relaxed again in r²SCAN, in our DFT code, with steps from PET-MAD (96 atoms): 289 s on 8 vCPUs (AMD EPYC).", "r²SCAN relaxations and responses to fields and strains, for 2 phases, in our DFT code (96 atoms): 672 s on 16 vCPUs (AMD EPYC).", "the phases relaxed again in PBEsol, in our DFT code, with steps from PET-MAD (96 atoms): 661 s on 8 vCPUs (Intel Xeon).", "PBEsol relaxations and responses to fields and strains, for 3 phases, in our DFT code (96 atoms): 1,104 s on 16 vCPUs (AMD EPYC).", "the phases relaxed again in LDA, in our DFT code, with steps from PET-MAD (96 atoms): 692 s on 8 vCPUs (Intel Xeon).", "LDA relaxations and responses to fields and strains, for 3 phases, in our DFT code (96 atoms): 1,008 s on 16 vCPUs (AMD EPYC).", "HSE06 single points in our DFT code, with a search for lower electronic states (96 atoms): 1,137 s on 16 vCPUs (Intel Xeon)."]}